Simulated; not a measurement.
{"formula": "LiTmSiO4", "space_group": "Pnma", "property": "effective masses", "method": {"name": "r²SCAN without spin–orbit coupling or phonons, as the bare bands' conductivity masses, averaged over each edge's carriers at 300 K", "program": "Our DFT code and BoltzTraP2 26.3.1"}, "notes": ["A carrier's mass is the harmonic mean over directions.", "The distance to the next band is the least at one k-point, among the states within 0.1 eV of the edge.", "Real 4f levels, which are left out, can lie within the gap, and then take the place of a band edge.", "Values are capped at 50 mₑ. A heavier mass is only rough, and the interpolation's noise can make it far too light.", "Coordinates of k are in the reciprocal axes of the conventional cell.", "The remaining notes are on the crystal's structure and ground state.", "A real form can lie above another if it is made at high pressure or temperature. DFT can also misrank two forms, as r²SCAN puts rutile above anatase, and hcp Co above bcc.", "Tm is calculated as trivalent, with its 4f electrons held in the core, so their moment and levels are left out. Its PAW file is pslibrary's, regenerated with an added f projector that was set by agreement with VASP.", "Tm's empty 4f level may really lie below the conduction band, and narrow the gap.", "The gap in r²SCAN is usually too narrow, unless a real 4f level lies inside it."], "caution": "Some of these results are doubtful; see the notes after them.", "structure": {"cell": {"a": 10.71, "b": 6.21, "c": 4.88}, "sites": [["Li", "4a", 0, 0, 0], ["Tm", "4c", 0.2232, 0.25, 0.4761], ["Si", "4c", 0.413, 0.25, 0.9138], ["O", "4c", 0.052, 0.25, 0.7166], ["O", "4c", 0.4037, 0.25, 0.2423], ["O", "8d", 0.1621, 0.5455, 0.2706]], "relaxed_in": "r²SCAN", "starting_structure": "a calculated one from the Materials Project"}, "values": {"electron_mass_mₑ": 0.54, "electron_masses_by_direction_mₑ": {"along a": 0.52, "along b": 0.54, "along c": 0.56}, "electron_density_of_states_mass_mₑ": 0.53, "effective_density_of_conduction_states_at_300_K_per_cm3": 9.7e+18, "conduction_bottom_at": "Γ", "distance_to_the_next_conduction_band_eV": 0.88, "hole_mass_mₑ": 3.7, "hole_masses_by_direction_mₑ": {"along b": 1.4, "along c": 11, "along a": "over 50"}, "hole_density_of_states_mass_mₑ": 8.9, "effective_density_of_valence_states_at_300_K_per_cm3": 6.6e+20, "valence_top_at": "zone-boundary point k = (0.5, 0, 0.5)", "distance_to_the_next_valence_band_eV": 0.0}, "ground_state": {"method": "r²SCAN", "program": "our DFT code", "energy_above_hull_meV_per_atom": 9, "magnetic_order_without_4f_moments": "none"}, "notes_on_the_results": {"notes": ["Holes, whose edge lies at the zone-boundary point k = (0.5, 0, 0.5): 1.41 mₑ along b, 11.0 along c and 110 along a, with a harmonic mean of 3.71. Their density-of-states mass, with all bands and valleys, is 8.88 mₑ. Two bands meet at the edge.", "The remaining notes are on the crystal's structure and ground state.", "The crystal lies 9 meV per atom above another structure of this formula, one built by analogy with a form of LiYSiO₄, in space group P2_1/c."], "on_the_method": {"known_error": "We have no test on bands as narrow as its holes', whose masses depend strongly on the functional, and whose real carriers often hop as small polarons."}}, "run_times": {"this_property": ["Our DFT code, r²SCAN single point with band energies, 5 runs (28 atoms, 36 k-points): from 10 s (bands at 40 k-points) to 28 s (bands at 320 k-points) on 16 vCPUs (AMD EPYC), summing to 1.8 min.", "Our DFT code, r²SCAN single point with band energies (28 atoms, 36 k-points, bands at 1 k-point): 14 s on 4 vCPUs (AMD EPYC).", "BoltzTraP2, band interpolation and Boltzmann transport (28 atoms, 9 bands, 477 irreducible k-points): 7 s on 4 vCPUs (AMD EPYC).", "Together these used 30 vCPU-minutes."]}}